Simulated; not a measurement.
{"formula": "Ca2CoIrO6", "space_group": "P2_1/c", "property": "Mössbauer parameters", "of": {"nucleus": "193Ir"}, "method": {"name": "r²SCAN", "program": "dft", "known_error": "These runs use the DFT code's usual PAW data, as the ground state did."}, "notes": ["The hyperfine field rests on the calculated magnetic order, leaves out its orbital and dipolar parts, which can be as large, and isn't given as a value. It has hardly been tested at this nucleus, and may be several times off.", "Spin–orbit coupling is left out, which can move the gradients at and beside Ir. In our tests it moved some heavy elements' by next to nothing, and Bi's in Bi₂Se₃ by over half.", "The gradients are those of the magnetic state, whose order, uneven filling of the orbitals or slight distortion can give a site a gradient or an asymmetry that the structure's symmetry forbids.", "The gradient at Ir depends on how its open d shell is filled, which spin–orbit coupling, left out here, can change. In our tests on four salts of Fe with nearly degenerate d orbitals, the splittings were mostly 1.6 to 3 times too large.", "The remaining notes are on the crystal's structure and ground state.", "With spin–orbit coupling a gap in r²SCAN+U is usually too narrow, so it needn't be nearer the real one than the gap without.", "The magnetic orders were compared without spin–orbit coupling, which is strong on Ir, and can change which is lowest.", "r²SCAN+U can choose the wrong magnetic order, or give one to a crystal that really has none."], "caution": "The crystal's structure or ground state is in some doubt; see the notes after the results.", "values": {"sites": {"Ir": {"isomer_shift_mm_per_s": 0.56, "quadrupole_splitting_mm_per_s": 0.63, "Vzz_1e21_V_per_m2": 3.96, "asymmetry": 0.46, "Vzz_axis": "at 70° to its shortest bond (to O)", "contact_hyperfine_field_T": null}}}, "structure": {"cell": {"a": 5.358, "b": 5.574, "c": 9.347, "beta": 124.7}, "sites": [["Ca", "4e", 0.2328, 0.0605, 0.7482], ["Co", "2a", 0, 0, 0], ["Ir", "2d", 0.5, 0, 0.5], ["O", "4e", 0.1616, 0.1919, 0.4542], ["O", "4e", 0.2612, 0.7111, 0.4482], ["O", "4e", 0.3517, 0.0298, 0.2575]], "relaxed_in": "r²SCAN+U (U = 2.3 eV on Co)", "starting_structure": "a calculated one from the Materials Project"}, "ground_state": {"method": "r²SCAN+U", "program": "dft", "energy_above_hull_meV_per_atom": 7, "magnetic_order": "antiferromagnetic"}, "notes_on_the_results": {"notes": ["The parameters are for atoms at rest. Velocities are for the γ ray of 73 keV. They are calculated without the U, on the structure and in the magnetic order that r²SCAN+U gave. The splitting has the sign of eQVzz, for the ground level's tabulated quadrupole moment Q of +751 mb (Stone, IAEA, INDC(NDS)-0833, 2021).", "At Ir the calculation gives a contact hyperfine field of size 73.6 T.", "By Löwdin's projections in the DFT code, Ir's d orbitals hold 6.62 electrons, and dxy + dx²−y² − (dxz + dyz)/2 − dz² is +0.03, with z along the axis of Vzz. These counts move charge from anions to cations, so they compare only between sites with like neighbours, and to about 0.03 electron. A positive imbalance makes Vzz more positive, but uneven p orbitals, which aren't counted, often outweigh it.", "The isomer shift is against Ir metal, from the density at the nucleus by a straight line that is fitted to the measured shifts of 7 sites. So few sites make the known error itself unsure, and five of them are complex ions, which we calculated in salts of our own choice.", "The remaining notes are on the crystal's structure and ground state.", "In its magnetic order, a distortion shifts atoms by up to 0.02 Å, which is averaged out in the structure that is given.", "The electrons with a U may settle in several states, and this is the lowest that a search found in this cell.", "The ground state's band edges weren't searched for again with spin–orbit coupling, so its gap with that may be too wide.", "The crystal has moments on Ir, which has no U, and in our tests on such compounds the gap in r²SCAN+U was typically a third of HSE06's."]}, "run_times": {"this_property": ["r²SCAN single point with electric field gradients (40 atoms, 100 k-points, spin-polarised): 6.1 min on 16 vCPUs (Intel Xeon).", "r²SCAN single point, 3 runs (40 atoms, spin-polarised): from 1.7 min (3×3×3 k-mesh) to 4.7 min (100 k-points) on 16 vCPUs (AMD EPYC), summing to 10 min.", "Together these used 4.4 vCPU-hours."]}}